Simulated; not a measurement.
{"formula": "PbSmInBr6", "space_group": "P-31c", "property": "refractive index and optical absorption", "method": {"name": "r²SCAN+rVV10 by independent particles, moved to HSE06's gap, without excitons, local fields, phonons or spin–orbit coupling", "program": "our DFT code", "known_error": "We have no test with 4f electrons held in the core, and in our tests on 54 other crystals with direct gaps over 1.2 eV, it missed the refractive index measured below the gap by 3% on average."}, "notes": ["If p, d or f levels of Pb form a band edge, spin–orbit coupling mixes them, which can shrink the spread between polarisations. The 4f electrons of Sm are held in the core, so every transition from or to them is missing, and the real crystal can absorb light below these onsets.", "The onsets share the error of HSE06's gap. In our tests on ten halides of Tl or Pb, HSE06 without spin–orbit coupling missed the measured gap by 0.3 eV on average, either way.", "In our tests on five halides of Tl or Pb, HSE06's gap with the coupling was 0.4 to 1.0 eV narrower than the measured one.", "The remaining notes are on the crystal's structure and ground state.", "Sm is calculated as trivalent, with its 4f electrons held in the core, so their moment and levels are left out. Its PAW file is pslibrary's, regenerated with an added f projector that was set by agreement with VASP.", "Sm's empty 4f level may really lie below the conduction band, and narrow the gap.", "The gap in r²SCAN+rVV10 is usually too narrow, unless a real 4f level lies inside it.", "With spin–orbit coupling a gap in r²SCAN+rVV10 is usually too narrow, so it needn't be nearer the real one than the gap without.", "The ground state's values with spin–orbit coupling are our DFT code's without it, plus the changes that VASP finds in r²SCAN, since our DFT code can't add it with our PAW files that hold 4f electrons in the core."], "caution": "Some of these results are doubtful; see the notes after them.", "values": {"refractive_index_at_long_wavelengths": 2.05, "electronic_permittivity": 4.21, "refractive_index_at_589_nm": 2.15, "refractive_index_at_589_nm_by_polarisation": {"across c": 2.17, "along c": 2.12}, "birefringence_at_long_wavelengths": 0.043, "birefringence_at_589_nm": 0.048, "abbe_number": 14, "onset_of_direct_absorption_at_1_per_μm_eV": 3.83, "onset_above_band_gap_eV": 0.11, "onset_of_direct_absorption_at_10_per_μm_eV": 3.94, "direct_absorption_at_589_nm_per_μm": 0, "efficiency_of_an_ideal_solar_cell_0.5_μm_thick_by_direct_absorption_percent": 0.2}, "structure": {"cell": {"a": 7.595, "c": 13.392}, "sites": [["Pb", "2c", "1/3", "2/3", 0.25], ["Sm", "2d", "2/3", "1/3", 0.25], ["In", "2b", 0, 0, 0], ["Br", "12i", 0.0162, 0.3718, 0.6264]], "relaxed_in": "r²SCAN+rVV10", "starting_structure": "a calculated one from the Alexandria database"}, "ground_state": {"method": "r²SCAN+rVV10", "program": "our DFT code", "energy_above_hull_meV_per_atom": 56, "magnetic_order_without_4f_moments": "none"}, "notes_on_the_results": {"notes": ["Every transition is moved up by 0.45 eV, which makes the least direct gap 3.78 eV, as in HSE06. The band gap in HSE06 is 3.72 eV, and without phonons nothing is absorbed between the two.", "The transition across r²SCAN+rVV10's least direct gap, at Γ, is allowed: its Kane energy 2|p|²/m is 1.33 eV, as a mean over polarisations (0.00 across c and 4.0 along c).", "Some polarisation reaches 1 per μm at 3.79 eV, and at 3.88 eV all of them do, a spread of 0.10 eV. By axis, it is first reached at 3.88 eV across c and 3.79 eV along c.", "Up to 11 eV, the mean ε₂, smoothed by 0.1 eV, has peaks of 5.3 at 4.2 eV, 5.6 at 5.1 eV and 7.7 at 5.8 eV.", "Spin–orbit coupling, which is left out, narrows the least direct gap by an estimated 0.62 eV, and may move the onsets by as much. A solar cell's efficiency could be far from this one.", "The remaining notes are on the crystal's structure and ground state.", "The ground state's band edges weren't searched for again with spin–orbit coupling, so its gap with that may be too wide."]}, "run_times": {"this_property": ["Our DFT code, HSE06 single point with band energies (18 atoms, 12 k-points, bands at 3 k-points): 3.0 min on 16 vCPUs (Intel Xeon).", "Our DFT code, r²SCAN+rVV10 single point with independent-particle optics (18 atoms, 48 k-points, 203 bands, k·p interpolation between the k-points): 2.8 min on 4 vCPUs (Intel Xeon).", "Our DFT code, r²SCAN+rVV10 single point with independent-particle optics (18 atoms, 48 k-points, 1 k-point for the optics, 55 empty bands): 78 s on 4 vCPUs (Intel Xeon).", "Together these used 64 vCPU-minutes."]}}